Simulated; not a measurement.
{"formula": "Pt2AgIn4", "space_group": "R-3m", "property": "Bader charges", "method": {"name": "r²SCAN, with Bader's analysis of the density", "program": "our DFT code", "known_error": "In our tests on over 100 crystals, our DFT code's and VASP's mean charges of an element differed by 0.01 e in the median, and by about 0.3 e at most, in perchlorates, where our DFT code's match a calculation with all the electrons."}, "notes": ["Sites are numbered by element in the order of the structure's list, and are given only where an element's atoms differ by 0.05 e or more.", "A Bader charge is not an oxidation state: in a salt it's usually smaller, and in an alloy it also counts how the atoms share the space.", "Our own script averages the atoms' charges, and gives any maximum of the density on a bond between two like atoms of a non-metal or metalloid to those atoms.", "Electrons between the atoms, as in an electride, count as an atom's unless the density has a maximum there.", "The values leave out spin–orbit coupling."], "structure": {"cell": {"a": 4.354, "c": 28.231}, "sites": [["Pt", "6c", 0, 0, 0.098], ["Ag", "3a", 0, 0, 0], ["In", "6c", 0, 0, 0.1979], ["In", "6c", 0, 0, 0.3901]], "relaxed_in": "r²SCAN", "starting_structure": "a calculated one from the Alexandria database"}, "values": {"mean_charges_e": {"Pt": -1.22, "Ag": -0.18, "In": 0.66}, "charges_of_unlike_sites_e": {"In1": 0.69, "In2": 0.63}, "mean_basin_volumes_Å3": {"Pt": 24.9, "Ag": 22.6, "In": 20.5}}, "ground_state": {"method": "r²SCAN", "program": "our DFT code", "energy_above_hull_meV_per_atom": 91, "magnetic_order": "none"}, "run_times": {"this_property": ["Our DFT code, r²SCAN single point with Bader charges (7 atoms, 722 k-points): 24 s on 4 vCPUs (AMD EPYC)."]}}